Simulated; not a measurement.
{"defect": "a vacancy of O", "place": "1.7 Å into the amorphous Y₂O₃ from interface 1, amorphous Y₂O₃ under amorphous SiO₂", "stack": "amorphous Y₂O₃ on amorphous SiO₂", "series": ["the O vacancy in a stack of amorphous Y₂O₃ on amorphous SiO₂, by its depth at interface 1, amorphous Y₂O₃ under amorphous SiO₂"], "model": "The clean cell has 205 atoms and is 11.0 × 11.0 Å in the plane. It repeats 12 Å of amorphous Y₂O₃ and 13 Å of amorphous SiO₂, with no vacuum. The periodic stack has 12 Å of amorphous Y₂O₃ and 13 Å of amorphous SiO₂, with two abrupt interfaces and no hydrogen. Both glasses were melted and quenched together, with walls to keep their cations from mixing, on the learned potential NEP89, and then annealed on the learned potential PET-MAD, while a restraint kept the layers from polarising along the normal. This one was chosen from 8 that r²SCAN relaxed, by their energies, gaps, built-in fields and odd coordinations. r²SCAN aged it by keeping whichever of 770 local disturbances lowered it, and relaxed its atoms and its period at a fixed area. The disorder of so small a cell leaves a built-in field of about 0.5 V/nm in the amorphous Y₂O₃, in r²SCAN. It is one model of many possible local structures.", "method": "Plane-wave PAW DFT in our DFT code, with waves that fade out about a cutoff of 510 eV and end at 561, the one k-point (¼, ¼, ¼) and 0.01 eV of Gaussian smearing. The meta-GGA r²SCAN and the screened hybrid HSE06 each relaxed all the atoms, at a fixed lattice. The learned potential PET-MAD, which knows no charge, relaxed 40 starts near this site and proposed 6 forms. Rough neutral single points, and then the relaxed states' orbitals, suggested which charges could be stable with the Fermi level between about -1.5 and 6.0 eV on HSE06's scale below. No charge past ±4 was tried, nor past ±2 in a cell that differs from the clean one only by an O atom or an added H. r²SCAN relaxed the likeliest forms, and some that were built by rule, with the charge +2, +1, 0 or −1. In each charge that it held, it also relaxed any new form among the lowest two that another learned potential found from those forms and 32 or more distortions. That search had two rounds, whose starts and forms are counted together, repeats included. The second had more and other distortions, and handed up to twice as many forms to r²SCAN. HSE06 relaxed the lowest of them and further starts, with the charge +2, +1, 0 or −1. Each charge's lowest state was then solved again, in every functional, with a free spin and a search for lower electronic states. A charge counts only if it stays at the defect. Its periodic images are removed by this study's own solution of Komsa and Pasquarello's model, with a Gaussian charge and a fitted dipole between layers of calculated permittivity, lined up at the far atoms. As a check, HSE06 relaxed each state again in a cell of twice the area, without that search. A layer's band edges are calculated apart, in the same functional on a k-mesh, and lined up by the potential at its inner atoms. They are the bulk material's, and lack a thin layer's confinement, though a monolayer's are those of the lone sheet. A crystal's have r²SCAN's shift from spin–orbit coupling, which nothing else has, and a glass's lie in the tails of its bands. No energy has vibrations or temperature.", "known_errors": "Against 10 measured levels of dangling bonds at Si and SiC under SiO₂, HSE06 was 0.58 eV off on average (28% of the gap). That failed our check, as it did no better between like cases than predicting no change. On Si its +1/0 levels were on average 0.31 eV too low (28%), and its 0/−1 levels 0.13 eV too high (12%). On SiC those of a C adatom over a second-layer C, which may not be the measured centre, were 2.01 eV too high (62%). Against 46 measured levels of main-group defects in bulk crystals, placed in the middle of such stacks' channels, HSE06 gave a value for 43, and was 0.13 eV off on average (7% of the gap). That missed our marks, but beat predicting no change between like cases. Against 24 measured levels of transition metals placed likewise, HSE06 was 0.18 eV off on average (13% of the gap). That passed our check. Against 9 measured levels in insulators, which are less surely assigned, HSE06 gave a value for 7, and was 0.54 eV off on average (8% of the insulator's calculated gap), mostly too low. That missed our marks, but beat predicting no change between like cases. Against 36 measured valence offsets at insulators, HSE06 was 0.73 eV off on average (36% of their size), mostly too low. That missed our marks, but beat predicting no change between like cases. HSE06's isotropic hyperfine couplings were a median of 22% from 9 measured ones. That missed our marks, but beat predicting no change between like cases. A 4×4 k-mesh moved r²SCAN's formation energies of seven defects by up to 0.03 eV (about 1%) in a stack on Si that is 12 Å wide, and a Si vacancy's by 0.18 eV (about 5%) in one of 11 Å. The search for forms had one round unless the method says two, and it can miss a lower one, above all in a glass. After one round, a harder search put some charge over 0.1 eV lower in r²SCAN in 18 of 70 random defects, by 0.55 eV on average (19% of those formation energies) and up to 1.3. After two, a third round did so in 8 of 50 others, by 0.47 eV on average (23% of those formation energies) and up to 1.0. A state with fewer than two unpaired electrons had our DFT code's light search for lower electronic states, and its standard one lowered none of 180 such states. In 139 defects, VASP's r²SCAN levels on the same structures differed by 0.02 eV on average (0.8% of the first layer's HSE06 gap).", "notes": ["In charge +2 the atoms ended in different forms in HSE06 and r²SCAN, so part of their difference is one of structure.", "In HSE06's charge +2 the atoms that have moved or rebonded reach nearly or right across the cell, so that form may need its own periodic images. A cell of twice the area gave no check of it.", "No vacancy was annealed. An ionic glass can close up around an ionised one, so charge +2 may reach lower forms, which would raise its levels. In two bulk cells of amorphous IGZO, anneals gained 0.5 to 0.9 eV, though much of that may have been the glass's own ageing.", "A level within about 1 eV of an edge of amorphous Y₂O₃ may be that of a carrier which the glass traps by itself, beside the defect."], "conventions": "Edges, levels and orbitals count from each functional's own valence edge of amorphous Y₂O₃, where that layer comes nearest to the defect. A formation energy has the Fermi level there, and exchanges atoms with O₂ molecules. Atoms keep their numbers in the clean stack. The near atoms' places count from the defect's centre, with z across the layers. Each is at its periodic image nearest that, so a bond may cross the cell's edge. An IAO charge is an atom's charge in our DFT code's intrinsic atomic orbitals. A distortion includes any shift of whole layers against each other, which so small a cell can exaggerate.", "the_site_in_the_clean_stack_in_HSE06": {"atoms": [{"atom": "O144", "bonds_angstrom": ["Y 2.120", "Y 2.266", "Y 2.272", "Y 2.356"], "bond_angles_degrees": [94.0, 100.1, 105.3, 107.6, 111.1, 133.8], "iao_charge": -0.77}], "distances_between_its_neighbours_angstrom": [3.36, 3.38, 3.49, 3.62, 3.74, 4.26]}, "band_edges_eV": {"HSE06": {"amorphous Y₂O₃": {"valence": 0.0, "conduction": 5.15}, "amorphous SiO₂": {"valence": -1.48, "conduction": 5.99}}, "HISS": {"amorphous Y₂O₃": {"valence": 0.0, "conduction": 5.89}, "amorphous SiO₂": {"valence": -1.72, "conduction": 6.82}}, "TASK": {"amorphous Y₂O₃": {"valence": 0.0, "conduction": 5.53}, "amorphous SiO₂": {"valence": -1.55, "conduction": 6.94}}, "r²SCAN": {"amorphous Y₂O₃": {"valence": 0.0, "conduction": 4.19}, "amorphous SiO₂": {"valence": -1.33, "conduction": 5.03}}}, "lowest held charges as the Fermi level rises through the gap of amorphous Y₂O₃": {"HSE06": ["+2", "0"], "HISS": ["+2", "0"], "TASK": ["+2", "+1", "0"], "r²SCAN": ["+2", "0"]}, "charge_transition_levels": [{"charges": "+2/+1", "eV": {"HSE06": 4.49, "HISS": 5.05, "TASK": 3.66, "r²SCAN": 3.56}, "against amorphous Y₂O₃": {"in the gap": ["HSE06", "HISS", "TASK", "r²SCAN"]}, "in_HSE06": {"both_charges_can_be_the_lowest": false, "mass_weighted_distortion_angstrom_root_u": 21.4, "note": "The two charges differ in their bonds, so the distortion and any relaxation energy include that rebonding, which may have a barrier.", "from the edges of amorphous Y₂O₃, eV": {"over_valence": 4.49, "under_conduction": 0.67}, "from the edges of amorphous SiO₂, eV": {"over_valence": 5.97, "under_conduction": 1.5}, "at the fixed atoms of charge +1": {"vertical_level_eV": 1.86, "relaxation_energy_eV": 2.62}}}, {"charges": "+2/0", "eV": {"HSE06": 4.18, "HISS": 4.76, "TASK": 3.72, "r²SCAN": 3.42}, "against amorphous Y₂O₃": {"in the gap": ["HSE06", "HISS", "TASK", "r²SCAN"]}, "in_HSE06": {"both_charges_can_be_the_lowest": true, "mass_weighted_distortion_angstrom_root_u": 23.3, "note": "The two charges differ in their bonds, so the distortion and any relaxation energy include that rebonding, which may have a barrier.", "from the edges of amorphous Y₂O₃, eV": {"over_valence": 4.18, "under_conduction": 0.97}, "from the edges of amorphous SiO₂, eV": {"over_valence": 5.66, "under_conduction": 1.81}}}, {"charges": "+1/0", "eV": {"HSE06": 3.88, "HISS": 4.47, "TASK": 3.77, "r²SCAN": 3.28}, "against amorphous Y₂O₃": {"in the gap": ["HSE06", "HISS", "TASK", "r²SCAN"]}, "in_HSE06": {"both_charges_can_be_the_lowest": false, "from the edges of amorphous Y₂O₃, eV": {"over_valence": 3.88, "under_conduction": 1.27}, "from the edges of amorphous SiO₂, eV": {"over_valence": 5.36, "under_conduction": 2.11}, "at the fixed atoms of charge +1": {"vertical_level_eV": 4.87, "relaxation_energy_eV": 0.99}, "at the fixed atoms of charge 0": {"vertical_level_eV": 2.9, "relaxation_energy_eV": 0.98}, "eV in a cell of twice the area": 3.91}}], "U = E(q+1) + E(q−1) − 2E(q), in eV, by q": {"+1": {"HSE06": -0.61, "HISS": -0.57, "TASK": 0.1, "r²SCAN": -0.28}}, "charge_states": [{"charge": "+2", "formation_energy_eV": {"HSE06": -2.02, "HISS": -2.76, "r²SCAN": -0.21}, "in_HSE06": {"net_spin_moment_mu_B": 0, "atoms": [{"atom": "Y34", "bonds_angstrom": {"O175": 2.176, "O84": 2.272, "O186": 2.324, "O145": 2.335, "O44": 2.567, "O56": 2.696}, "iao_charge": 1.32, "iao_charge_in_the_clean_stack": 1.25}, {"atom": "Y38", "bonds_angstrom": {"O178": 2.153, "O149": 2.167, "O69": 2.208, "O189": 2.406, "O92": 2.442}, "iao_charge": 1.35, "iao_charge_in_the_clean_stack": 1.32}, {"atom": "Y37", "bonds_angstrom": {"O196": 2.186, "O180": 2.221, "O155": 2.256, "O92": 2.317, "O44": 2.331, "O202": 2.651}, "iao_charge": 1.38, "iao_charge_in_the_clean_stack": 1.36}, {"atom": "Y14", "bonds_angstrom": {"O69": 2.154, "O201": 2.202, "O60": 2.343, "O146": 2.395, "O198": 2.456, "O84": 2.799}, "iao_charge": 1.29, "iao_charge_in_the_clean_stack": 1.31}, {"atom": "Y2", "bonds_angstrom": {"O204": 2.131, "O146": 2.25, "O145": 2.251, "O88": 2.333, "O176": 2.336}, "iao_charge": 1.21, "iao_charge_in_the_clean_stack": 1.21}, {"atom": "O60", "bonds_angstrom": {"Y15": 2.167, "Y25": 2.235, "Y14": 2.343}, "bond_angles_degrees": [117.3, 118.9, 123.3], "iao_charge": -0.83, "iao_charge_in_the_clean_stack": -0.84}, {"atom": "O201", "bonds_angstrom": {"Y7": 2.189, "Y14": 2.202, "Y21": 2.498, "Y27": 2.569}, "bond_angles_degrees": [93.0, 94.7, 96.7, 100.8, 118.6, 138.1], "iao_charge": -0.82, "iao_charge_in_the_clean_stack": -0.82}, {"atom": "Y18", "bonds_angstrom": {"O87": 2.127, "O178": 2.201, "O68": 2.313, "O164": 2.325, "O45": 2.335, "O99": 2.61, "O171": 2.679}, "iao_charge": 1.3, "iao_charge_in_the_clean_stack": 1.29}], "distances_across_the_defect_angstrom": {"Y38–Y14": 3.79, "Y38–Y37": 3.99, "Y34–Y37": 4.46, "Y37–Y14": 4.69, "Y34–Y38": 4.73, "Y34–Y14": 4.82}, "new_bonds_angstrom": {"Y2–O176": 2.34, "Y3–O196": 2.48, "Y8–O158": 2.52, "Y13–O49": 2.44, "Y21–O201": 2.5, "Y27–O201": 2.57, "Y32–O45": 2.93, "Y34–O145": 2.34, "Y34–O175": 2.18, "Y34–O186": 2.32, "Y36–O72": 2.52, "Y39–O142": 2.51}, "broken_bonds_angstrom": {"Y2–O60": 3.14, "Y2–O201": 3.38, "Y18–O69": 3.51, "Y21–O175": 3.38, "Y31–O179": 3.24, "Y34–O149": 3.75, "Y35–O175": 3.09, "Y39–O204": 3.39}, "largest_move_of_a_host_atom_angstrom": {"within 5 Å": 1.51, "beyond": 0.82}, "included_correction_for_periodic_images_eV": -0.03, "near_atoms_angstrom": {"O69": [-0.75, -1.82, 0.14], "Y38": [-2.13, -0.22, 0.76], "Y37": [1.67, 0.67, 1.56], "O92": [-0.39, 0.08, 2.44], "O44": [1.87, 1.68, -0.53], "O84": [-0.42, 0.72, -2.6], "Y14": [-0.09, -1.97, -1.9], "O149": [-2.9, 0.98, -0.87], "O155": [3.06, -0.82, 0.58], "O56": [-0.87, 3.24, 0.44], "Y15": [3.13, 0.1, -1.48], "Y34": [0.14, 2.85, -2.03], "O196": [1.22, 2.77, 1.97], "O60": [2.04, -1.35, -2.66], "O198": [-2.49, -1.64, -2.32], "O146": [1.34, -3.47, -0.7], "Y28": [-2.53, 0.43, -2.95], "O178": [-3.78, -1.6, 0.6], "O202": [1.63, -0.72, 3.81], "O180": [3.72, 1.23, 2.2], "O189": [-3.78, 0.43, 2.39], "O164": [-1.58, -3.54, 2.71], "O201": [-0.82, -3.79, -2.9], "O175": [1.32, 2.65, -3.84], "O145": [1.8, 4.47, -1.81], "Y18": [-3.48, -3.64, 1.38], "O68": [-1.88, -4.95, 0.35], "O186": [-1.32, 4.28, -3.14], "O88": [4.26, -3.29, -1.49], "Y2": [2.45, -4.46, -2.39], "O87": [-4.08, -3.97, -0.63], "Y27": [-2.56, -2.64, -4.4], "Y25": [2.87, -1.99, -4.63], "Y7": [-2.33, -5.01, -1.89], "O99": [5.11, -2.69, 1.69], "O204": [1.8, -3.97, -4.36], "O171": [-4.6, -3.34, 3.8], "Y21": [-0.05, -5.38, -4.67], "O45": [-4.71, 5.38, 1.5], "O176": [4.29, 5.37, -3.22]}}, "higher_forms_without_the_electronic_search": {"HSE06": [{"eV_higher": 0.1, "net_spin_moment_mu_B": 0, "new_bonds_angstrom": {"Y2–O176": 2.94, "Y3–O196": 2.5, "Y8–O158": 2.59, "Y13–O49": 2.63, "Y21–O201": 2.52, "Y22–O149": 2.45, "Y34–O145": 2.3, "Y34–O175": 2.18, "Y34–O186": 2.27, "Y36–O72": 2.48, "Y39–O142": 2.55}, "broken_bonds_angstrom": {"Y2–O60": 3.05, "Y18–O69": 3.42, "Y21–O175": 3.28, "Y22–O88": 3.49, "Y22–O168": 3.55, "Y34–O149": 4.14, "Y35–O175": 3.01, "Y39–O204": 3.16}}], "r²SCAN": [{"eV_higher": 0.18, "net_spin_moment_mu_B": 0, "new_bonds_angstrom": {"Y2–O176": 2.52, "Y3–O196": 2.6, "Y34–O145": 2.34, "Y34–O186": 2.27}, "broken_bonds_angstrom": {"Y18–O69": 3.36, "Y22–O168": 3.2, "Y34–O149": 3.24}}, {"eV_higher": 0.22, "net_spin_moment_mu_B": 0, "new_bonds_angstrom": {"Y2–O176": 2.61, "Y3–O196": 2.63, "Y34–O145": 2.82, "Y34–O186": 2.32}, "broken_bonds_angstrom": {"Y18–O69": 3.36, "Y22–O168": 3.21}}]}}, {"charge": "+1", "formation_energy_eV": {"HSE06": 2.47, "HISS": 2.29, "r²SCAN": 3.35}, "in_HSE06": {"net_spin_moment_mu_B": 1, "atoms": [{"atom": "Y34", "bonds_angstrom": {"O84": 2.159, "O149": 2.25, "O44": 2.257, "O56": 2.264}, "bond_angles_degrees": [80.1, 83.7, 95.1, 95.1, 146.4, 162.6], "iao_charge": 1.08, "iao_charge_in_the_clean_stack": 1.25}, {"atom": "Y38", "bonds_angstrom": {"O69": 2.196, "O178": 2.198, "O149": 2.307, "O92": 2.343, "O189": 2.365}, "iao_charge": 1.23, "iao_charge_in_the_clean_stack": 1.32}, {"atom": "Y37", "bonds_angstrom": {"O196": 2.159, "O180": 2.245, "O155": 2.281, "O92": 2.344, "O44": 2.385, "O202": 2.632}, "iao_charge": 1.29, "iao_charge_in_the_clean_stack": 1.36}, {"atom": "Y14", "bonds_angstrom": {"O201": 2.219, "O69": 2.233, "O198": 2.343, "O60": 2.436, "O146": 2.463, "O84": 2.501}, "iao_charge": 1.25, "iao_charge_in_the_clean_stack": 1.31}], "distances_across_the_defect_angstrom": {"Y34–Y38": 3.41, "Y38–Y14": 3.61, "Y34–Y37": 3.65, "Y34–Y14": 3.9, "Y38–Y37": 3.92, "Y37–Y14": 4.62}, "largest_move_of_a_host_atom_angstrom": {"within 5 Å": 0.31, "beyond": 0.21}, "hirshfeld_spins": {"Y34": 0.34, "Y38": 0.2, "Y37": 0.15, "Y14": 0.08}, "hyperfine_couplings_MHz": [{"atom": "Y34", "isotope": "Y-89", "isotropic": -146.8, "principal_values": [-148.7, -146.6, -145.1]}, {"atom": "Y38", "isotope": "Y-89", "isotropic": -38.1, "principal_values": [-48.2, -33.5, -32.6]}, {"atom": "Y37", "isotope": "Y-89", "isotropic": -24.7, "principal_values": [-30.6, -22.4, -21.2]}, {"atom": "O44", "isotope": "O-17", "isotropic": -15.3, "principal_values": [-22.7, -11.8, -11.4]}], "localised_orbitals": [{"eV": 2.49, "spin": "up", "filling": 1.0, "share_on_the_near_atoms": 0.92, "largest_shares": {"Y34": 0.31, "Y38": 0.15, "Y37": 0.11, "O44": 0.07}}, {"eV": 4.47, "spin": "down", "filling": 0.0, "share_on_the_near_atoms": 0.85, "largest_shares": {"Y34": 0.28, "Y38": 0.12, "Y37": 0.11, "Y14": 0.07}}, {"eV": 5.28, "spin": "up", "filling": 0.0, "share_on_the_near_atoms": 0.65, "largest_shares": {"Y34": 0.15, "Y14": 0.09, "Y37": 0.08, "Y15": 0.05}}, {"eV": 5.59, "spin": "down", "filling": 0.0, "share_on_the_near_atoms": 0.58, "largest_shares": {"Y34": 0.13, "Y14": 0.07, "Y37": 0.07, "Y22": 0.05}}], "included_correction_for_periodic_images_eV": 0.05, "near_atoms_angstrom": {"Y34": [-0.34, 1.91, -1.1], "Y38": [-2.06, -0.24, 0.9], "Y37": [1.69, 0.6, 1.64], "O69": [-1.15, -2.15, 0.32], "O44": [1.82, 1.69, -0.48], "O92": [-0.38, -0.06, 2.52], "Y14": [-0.23, -1.94, -1.7], "O84": [-0.26, 0.38, -2.62], "O149": [-2.43, 1.1, -0.94], "O155": [3.14, -0.81, 0.59], "O56": [-0.94, 3.13, 0.71], "Y15": [3.06, 0.06, -1.52], "O196": [1.19, 2.63, 2.17], "O60": [2.05, -1.66, -2.49], "O146": [1.33, -3.39, -0.47], "O198": [-2.45, -1.77, -2.43], "Y28": [-2.5, 0.32, -3.14], "O178": [-3.85, -1.44, 0.45], "O202": [1.66, -0.76, 3.89], "O189": [-3.71, 0.4, 2.47], "O180": [3.77, 1.26, 2.18], "O201": [-0.37, -3.98, -2.55]}}, "change of HSE06's formation energy in a cell of twice the area, eV": -0.03, "higher_forms_without_the_electronic_search": {"HSE06": [{"eV_higher": 0.23, "net_spin_moment_mu_B": 1, "new_bonds_angstrom": {"Y2–O176": 2.66, "Y34–O145": 2.38, "Y34–O186": 2.33}, "broken_bonds_angstrom": {"Y14–O84": 3.19, "Y22–O168": 3.26, "Y34–O149": 3.35}}], "r²SCAN": [{"eV_higher": 0.16, "net_spin_moment_mu_B": 1, "new_bonds_angstrom": {"Y2–O176": 2.59, "Y34–O145": 2.43, "Y34–O186": 2.34}, "broken_bonds_angstrom": {"Y14–O84": 3.12, "Y22–O168": 3.3, "Y34–O149": 3.2}}]}}, {"charge": "0", "formation_energy_eV": {"HSE06": 6.35, "HISS": 6.76, "r²SCAN": 6.63}, "in_HSE06": {"net_spin_moment_mu_B": 0, "atoms": [{"atom": "Y34", "bonds_angstrom": {"O84": 2.163, "O44": 2.247, "O56": 2.276, "O149": 2.281}, "bond_angles_degrees": [81.0, 83.3, 96.3, 99.0, 158.4, 164.2], "iao_charge": 0.83, "iao_charge_in_the_clean_stack": 1.25}, {"atom": "Y38", "bonds_angstrom": {"O69": 2.209, "O178": 2.231, "O92": 2.324, "O189": 2.383, "O149": 2.385}, "iao_charge": 1.17, "iao_charge_in_the_clean_stack": 1.32}, {"atom": "Y37", "bonds_angstrom": {"O196": 2.162, "O180": 2.302, "O155": 2.305, "O92": 2.358, "O44": 2.472, "O202": 2.677}, "iao_charge": 1.22, "iao_charge_in_the_clean_stack": 1.36}, {"atom": "Y14", "bonds_angstrom": {"O69": 2.273, "O201": 2.284, "O198": 2.342, "O146": 2.458, "O60": 2.485, "O84": 2.509}, "iao_charge": 1.2, "iao_charge_in_the_clean_stack": 1.31}], "distances_across_the_defect_angstrom": {"Y34–Y38": 3.31, "Y38–Y14": 3.47, "Y34–Y37": 3.48, "Y34–Y14": 3.68, "Y38–Y37": 3.82, "Y37–Y14": 4.43}, "largest_move_of_a_host_atom_angstrom": {"within 5 Å": 0.12, "beyond": 0.1}, "localised_orbitals": [{"eV": 3.38, "spin": "both", "filling": 1.0, "share_on_the_near_atoms": 0.92, "largest_shares": {"Y34": 0.3, "Y38": 0.15, "Y37": 0.14, "Y14": 0.1}}, {"eV": 5.62, "spin": "both", "filling": 0.0, "share_on_the_near_atoms": 0.69, "largest_shares": {"Y34": 0.17, "Y14": 0.1, "Y37": 0.09, "Y15": 0.05}}, {"eV": 6.08, "spin": "both", "filling": 0.0, "share_on_the_near_atoms": 0.41, "largest_shares": {"Y34": 0.1, "Y38": 0.07, "Y5": 0.07, "Y22": 0.05}}], "included_correction_for_periodic_images_eV": 0.0, "near_atoms_angstrom": {"Y34": [-0.31, 1.78, -1.02], "Y38": [-2.04, -0.26, 0.92], "Y37": [1.62, 0.56, 1.61], "Y14": [-0.26, -1.85, -1.6], "O92": [-0.41, -0.14, 2.57], "O69": [-1.28, -2.27, 0.38], "O44": [1.88, 1.79, -0.52], "O84": [-0.27, 0.41, -2.69], "O149": [-2.49, 1.11, -0.98], "O155": [3.16, -0.81, 0.57], "O56": [-0.96, 3.1, 0.72], "Y15": [3.04, 0.1, -1.52], "O196": [1.11, 2.56, 2.24], "O146": [1.3, -3.35, -0.43], "O60": [2.05, -1.65, -2.5], "O198": [-2.44, -1.71, -2.43], "Y28": [-2.48, 0.38, -3.15], "O178": [-3.88, -1.43, 0.42], "O202": [1.66, -0.79, 3.92], "O189": [-3.73, 0.41, 2.47], "O180": [3.75, 1.26, 2.14], "O201": [-0.39, -3.92, -2.56]}}, "change of HSE06's formation energy in a cell of twice the area, eV": 0.0}], "to_add_to_HSE06's_formation_energies_eV": {"with O from amorphous Y₂O₃ that is in equilibrium with the element Y": -5.96}, "charges_tried_and_not_held": {"HSE06": {"−1": "an electron lay in the stack's own empty states, wholly or in part"}, "r²SCAN": {"−1": "an electron lay in the stack's own empty states, wholly or in part"}}, "agreement_of_the_functionals": {"formation_energies_of_one_sign": "3 of 3"}, "run_times": ["r²SCAN relaxation in our DFT code (205 atoms): 38 s on 16 vCPUs (AMD EPYC).", "search of the defect's forms with the learned potential PET-MAD, 2 runs (204 atoms): 137 to 185 s each on 16 vCPUs (Intel Xeon).", "r²SCAN single point with a search for lower states in our DFT code (205 atoms): 169 s on 16 vCPUs (AMD EPYC).", "r²SCAN rough single points on the proposed forms in our DFT code (204 atoms): 81 s on 16 vCPUs (AMD EPYC 9755).", "r²SCAN relaxation in our DFT code, 14 runs (204 to 205 atoms): 11 to 17 s each on one H100.", "relaxations with a learned potential, and not DFT, 6 runs (204 atoms): 6 to 14 s each on one shared H100.", "r²SCAN single point with a search for lower states in our DFT code, 4 runs (204 atoms): 12 to 20 s each on one H100.", "HSE06 relaxation in our DFT code (205 atoms): 310 s on 16 vCPUs (AMD EPYC).", "HSE06 single point with a search for lower states in our DFT code (205 atoms): 32 s on one H200.", "HSE06 relaxation in our DFT code, 10 runs (204 to 410 atoms): 14 to 59 s each on one H100.", "HSE06 single point with a search for lower states in our DFT code, 6 runs (204 atoms): 29 to 44 s each on one H100.", "HISS single point with a search for lower states in our DFT code, 3 runs (204 atoms): 45 to 55 s each on one H100.", "HISS single point with a search for lower states in our DFT code (205 atoms): 56 s on one H200.", "TASK single point with a search for lower states in our DFT code, 3 runs (204 atoms): 13 to 20 s each on one H100.", "TASK single point with a search for lower states in our DFT code (205 atoms): 130 s on 16 vCPUs (AMD EPYC)."]}